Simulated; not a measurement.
{"formula": "LiSrPdP2", "space_group": "I-4m2", "property": "optical response and colour of a metal", "method": {"name": "r²SCAN", "program": "dft", "known_error": "In our tests on 21 metals, its reflectance near 633 nm missed the measured one by 4 percentage points in the median, but by 19 to 28 in copper, TiN and AuAl₂, and in an earlier test by 38 in VN."}, "notes": ["The spectrum is that of independent particles, without local fields or spin–orbit coupling. The free electrons' damping isn't calculated, but taken as 0.1 eV. The transitions between bands are smeared by 0.1 eV, and their lifetimes, which would smooth peaks and dips, are left out.", "A reflectance is a flat surface's at normal incidence, and the colour is that of its mirror reflection in daylight. They and ε are means over polarisations. The film is free-standing and has that mean ε, and the sunlight is AM1.5G. The sphere is far smaller than the wavelength, and a value for a range is a mean over photon energy.", "The lowest plasmon is taken as the first energy at which ε₁ rises through zero with an ε₂ under 2, or under 5 if that zero is sharp. The strongest peak of energy loss can lie far higher. Over 8 eV ε₁ often grazes zero, so the plasmon can be many eV wide, and another zero could have counted. Its energy hasn't been tested against measurement."], "structure": {"cell": {"a": 4.179, "c": 10.057}, "sites": [["Li", "2a", 0, 0, 0], ["Sr", "2c", 0, 0.5, 0.25], ["Pd", "2b", 0, 0, 0.5], ["P", "4f", 0, 0.5, 0.6381]], "relaxed_in": "r²SCAN", "starting_structure": "a calculated one from the Open Quantum Materials Database"}, "values": {"unscreened_plasma_energy_of_free_electrons_eV": 4.17, "least_unscreened_plasma_energy_over_polarisations_eV": 4.09, "polarisation_of_plasmon_and_onset": "none, as they are those of the mean ε", "lowest_plasmon_eV": 15.43, "interband_onset_eV": null, "reflectance_percent": {"450 nm": 32, "550 nm": 33, "633 nm": 30, "650 nm": 29}, "permittivity_at_633_nm": {"ε1": 6.1, "ε2": 8.5}, "interband_ε2": {"0.5 eV": 6.1, "0.75 eV": 7.6, "1 eV": 5.6, "1.25 eV": 4.7, "1.5 eV": 5.2, "2 eV": 8.4, "3 eV": 6.6, "5 eV": 7.0}, "colour_CIELAB": {"L*": 64, "a*": -4, "b*": 1, "C*": 4}, "sunlight_absorbed_by_an_opaque_piece_percent": 59, "daylight_through_a_10_nm_film_percent": 42, "width_of_hyperbolic_range_eV": 0.02, "absorption_of_a_small_sphere_in_water_um2_per_um3": {"400 to 700 nm": 14, "700 to 1350 nm": 15}, "mean_interband_ε2_from_800_to_2500_nm": 5.8}, "ground_state": {"method": "r²SCAN", "program": "dft", "energy_above_hull_meV_per_atom": 0, "magnetic_order": "none"}, "notes_on_the_results": {"notes": ["The free electrons' plasma energy is 4.17 eV (4.1 across c and 4.3 along c). The mean ε₁ first rises through zero at 1.26 eV, but with an ε₂ of 5.5 that is too damped to count as a plasmon. The lowest zero that is sharp, or has little loss, is the plasmon at 15.43 eV.", "Up to 8 eV, the mean ε₂ of the transitions between bands has local peaks of 7.6 at 0.8 eV, 10 at 2.4 eV, 8.1 at 3.4 eV and 7.8 at 6.5 eV. It is already over 1 at 0.3 eV, the lowest energy that is looked at, so no onset is given. A clear window, in which it stays under 1 just above the plasmon, is looked for only where the plasmon lies under 5 eV.", "At 633 nm, by axis, ε is 4.8 + 4.2i across c and 8.6 + 17i along c. Depending on the polarisation, it reflects 22% across c and 46% along c, a contrast of 24 points.", "Between 0.5 and 5 eV, a small sphere of it in water absorbs with its most prominent peak at 1.38 eV, where its cross-section for each volume is 24 μm² per μm³ and ε is −2.3 + 3.9i for the polarisation that absorbs most. By 5 eV that cross-section has risen further, to 37. The sphere's plasmon needs ε₁ near −3.5 and a small ε₂.", "From 2.47 eV to 4.07 eV, ε₁ is negative for one polarisation and positive for another, and that is the widest of several such stretches. But to count as hyperbolic it has to be larger in size than ε₂ in both, and no such range is 0.05 eV wide. Within that stretch it comes nearest at 2.64 eV, where ε is 4.9 + 4.9i across c and −2.1 + 14i along c."]}, "run_times": {"this_property": ["r²SCAN single point with independent-particle optics (5 atoms, 864 k-points, 58 bands, k·p interpolation between the k-points): 65 s on 4 vCPUs (Intel Xeon)."]}}